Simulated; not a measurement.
{"formula": "Tl2TeI6", "space_group": "P2_1/c", "property": "the band gap in LAK, TASK, mTASK or HLE17, semilocal stand-ins for a hybrid", "method": {"name": "a meta-GGA made for gaps, starting from the crystal as relaxed in r²SCAN+rVV10", "program": "VASP 6.6.1", "settings": {"functional": "LAK"}, "run_in": "LAK", "in_general": "Each meta-GGA is self-consistent on the ground state's structure and magnetic order, without spin–orbit coupling. Against measured gaps, our mean signed errors for s–p semiconductors and for insulators over 4.5 eV were: TASK +0.1 and −0.5 eV, mTASK +0.4 and +0.5, LAK −0.2 and −2.4, HLE17 −0.3 and −1.7, and r²SCAN −0.6 and −2.5. All were low for oxides with empty d shells, and TASK averaged −0.7 in oxides and fluorides. VASP gives the levels, and our own scripts find the band edges. Any check in GPAW calls Libxc through a wrapper of our own for LAK and HLE17, and makes some of its PAW files afresh."}, "structure": {"cell": {"a": 7.682, "b": 8.34, "c": 13.541, "beta": 123.75}, "sites": [["Tl", "4e", 0.2903, 0.096, 0.753], ["Te", "2a", 0, 0, 0], ["I", "4e", 0.1619, 0.0061, 0.2553], ["I", "4e", 0.2266, 0.6947, 0.0394], ["I", "4e", 0.3616, 0.1917, 0.0443]], "relaxed_in": "r²SCAN+rVV10", "starting_structure": "a measured one from the Crystallography Open Database"}, "values": {"band_gap_in_LAK_in_eV": 1.78, "excess_of_the_least_direct_gap_over_the_band_gap_in_LAK_in_eV": 0.1}, "notes_on_the_results": {"notes": ["Band gap in LAK, by VASP, on the structure that r²SCAN+rVV10 gave: 1.78 eV, indirect, from a point near k = (0.08, 0.19, −0.25) to the zone-boundary point k = (0.5, 0, 0). The least direct gap is 1.88 eV, at the zone-boundary point k = (0.5, 0, 0). Here k is in the reciprocal axes of the conventional cell.", "Band gap in r²SCAN+rVV10 itself, by our DFT code in the ground state: 1.67 eV, indirect, from a point near k = (0.08, 0.19, −0.26) to the zone-boundary point k = (0.5, 0, 0)."]}, "run_times": {"this_calculation": ["VASP, LAK ground state and band-edge search (18 atoms, 18 k-points): 33 min on 16 vCPUs (AMD EPYC)."]}}